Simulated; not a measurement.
{"formula": "Bi2Sn5S8", "space_group": "P-3m1", "property": "Seebeck coefficient against doping and temperature", "of": {"carriers": "holes"}, "method": {"name": "Boltzmann equation at a constant relaxation time, on r²SCAN's bands with spin–orbit coupling and without rVV10", "program": "The DFT code and BoltzTraP2 26.3.1", "known_error": "In our tests on six undoped semimetals at 300 K, it had the wrong sign in four, and missed the measured coefficients by 9 to 177 μV/K. In later tests with the DFT code on ScAs and WSi₂, whose bands overlap by over 1 eV, it had the right signs, and missed their small coefficients by up to 7 μV/K. Our only test on a doped crystal whose bands overlap by over 0.1 eV in r²SCAN was Cu₃SbSe₄, which is really a semiconductor, and there it missed measured coefficients by up to 340 μV/K. Our checks add no k-points between the lines that a note describes, so a value can occasionally be off by several times what they show, above all where many bands cross near an edge, as in a supercell."}, "notes": ["Each mass is that of one parabolic band with as many holes and the same conductivity or Seebeck coefficient. Those are of the holes alone, and count the undoped crystal's own among them.", "The values without an axis are for grains of all orientations side by side.", "While one sign of carrier conducts, the coefficient depends on how the relaxation time changes with energy, and not on its length. The second set of values has scattering in proportion to the density of states, which in doped crystals missed measurements by more, nearly always falling short, and sometimes had the wrong sign. Among undoped semimetals it had the measured sign in CoSi, NbP, NbAs, TaAs and ScAs, but on r²SCAN's bands not in Fe₂VAl.", "Doping only moves the Fermi level in the static crystal's bands, which is crude at 10²¹ per cm³. Phonon drag and polarons are left out, and whether the crystal can be so doped or so heated isn't calculated."], "caution": "Some of these results are doubtful; see the notes after them.", "values": {"net_doping_per_cm3": [1e+18, 1e+19, 1e+20, 1e+21], "seebeck_coefficient_microvolt_per_K": {"300 K": [12, 12, 16, 14], "600 K": [37, 38, 47, 41], "900 K": [46, 48, 60, 66]}, "seebeck_coefficient_with_scattering_by_density_of_states_microvolt_per_K": {"300 K": [3, 7, 38, 2], "600 K": [-12, -10, 10, 3], "900 K": [-14, -13, -3, 7]}, "seebeck_coefficient_by_axis_microvolt_per_K": {"a": {"300 K": [10, 11, 18, 15], "600 K": [36, 37, 50, 42], "900 K": [46, 48, 62, 67]}, "c": {"300 K": [22, 20, 2, 5], "600 K": [48, 46, 25, null], "900 K": [52, 51, 39, null]}}, "conductivity_over_relaxation_time_1e18_per_ohm_m_s": {"300 K": [12, 12, 13, 38], "600 K": [13, 13, 14, 37], "900 K": [14, 15, 16, 36]}, "conductivity_over_relaxation_time_by_axis_1e18_per_ohm_m_s": {"a": {"300 K": [16, 16, 16, 56], "600 K": [17, 17, 19, 54], "900 K": [20, 20, 22, 52]}, "c": {"300 K": [5.1, 5.1, 5.2, 3.4], "600 K": [4.0, 4.1, 4.4, 3.9], "900 K": [3.4, 3.5, 3.8, null]}}, "undoped_seebeck_coefficient_microvolt_per_K": {"300 K": 12, "600 K": 37, "900 K": 46}, "undoped_seebeck_coefficient_with_scattering_by_density_of_states_microvolt_per_K": {"300 K": 2, "600 K": -12, "900 K": -14}, "undoped_seebeck_coefficient_by_axis_microvolt_per_K": {"a": {"300 K": 10, "600 K": 36, "900 K": 46}, "c": {"300 K": 22, "600 K": 48, "900 K": 52}}, "undoped_conductivity_over_relaxation_time_1e18_per_ohm_m_s": {"300 K": 12, "600 K": 13, "900 K": 14}, "undoped_conductivity_over_relaxation_time_by_axis_1e18_per_ohm_m_s": {"a": {"300 K": 16, "600 K": 17, "900 K": 20}, "c": {"300 K": 5.1, "600 K": 4.0, "900 K": 3.4}}, "undoped_carriers_of_each_sign_per_cm3": {"300 K": 1e+20, "600 K": 1.3e+20, "900 K": 1.7e+20}, "fermi_level_below_the_valence_band_top_eV": {"300 K": [0.11, 0.11, 0.13, 0.4], "600 K": [0.1, 0.11, 0.14, 0.39], "900 K": [0.09, 0.1, 0.13, 0.37]}, "conductivity_mass_in_electron_masses": {"300 K": [0.42, 0.42, 0.46, 0.74], "600 K": [0.48, 0.48, 0.51, 0.76], "900 K": [0.54, 0.55, 0.57, 0.79]}, "seebeck_mass_in_electron_masses": {"300 K": [0.66, 0.66, 0.67, 0.48], "600 K": [0.69, 0.69, 0.71, 0.7], "900 K": [0.72, 0.72, 0.73, 0.81]}, "highest_power_factor_over_relaxation_time_1e10_W_per_m_K2_s": {"300 K": 4.0, "600 K": 8.8, "900 K": 16}, "doping_at_that_power_factor_per_cm3": {"300 K": 5e+20, "600 K": 5e+20, "900 K": 1e+21}, "seebeck_coefficient_at_that_power_factor_microvolt_per_K": {"300 K": 40, "600 K": 60, "900 K": 66}, "overlap_of_these_bands_eV": 0.15}, "structure": {"cell": {"a": 4.063, "c": 26.067}, "sites": [["Bi", "2c", 0, 0, 0.3942], ["Sn", "1a", 0, 0, 0], ["Sn", "2d", "1/3", "2/3", 0.1293], ["Sn", "2d", "1/3", "2/3", 0.741], ["S", "2c", 0, 0, 0.1935], ["S", "2d", "1/3", "2/3", 0.3223], ["S", "2d", "1/3", "2/3", 0.5524], ["S", "2d", "1/3", "2/3", 0.9355]], "relaxed_in": "r²SCAN+rVV10", "starting_structure": "a calculated one, made by putting other elements into a structure from the Materials Project or the Crystallography Open Database and relaxing it with the learned potential PET-OMat"}, "ground_state": {"method": "r²SCAN+rVV10", "program": "dft", "energy_above_hull_meV_per_atom": 72, "magnetic_order": "none"}, "notes_on_the_results": {"notes": ["The undoped crystal's own electrons and holes change the coefficient by 10 μV/K or more up to 10²⁰ per cm³ at 300 K, up to 10²⁰ at 600 K and up to 10²⁰ at 900 K, and the second set's often at heavier doping and lower temperature too. Those values hang on the overlap, and on giving electrons and holes the same relaxation time. r²SCAN can close a real gap. HSE06 gives these bands no gap.", "The bands have an overlap of 0.15 eV, against a gap of 0.06 eV without spin–orbit coupling. A narrow gap or an overlap can change much with the method, and these results with it.", "The sums count the calculated bands' states within 1.2 eV of the band edges, with BoltzTraP2's limit on the Fermi function's argument (fd._FD_XMAX) set to 60. For the second set, our script finds the mean squared velocity at each energy in bins of 0.005 meV, on up to eight randomly shifted k-meshes.", "BoltzTraP2 interpolated the bands from 1,020 k-points that symmetry leaves distinct, and misses further points near the edges by about 1 meV. The crystal's lattice planes lie up to 26.1 Å apart, so each k-point near a band edge was put on a line of 16 across the zone, at right angles to those planes. As a check, the sums were repeated with lines of half as many, and with a Fourier series that is smoother from one line to the next, and on a coarser mesh of the interpolated bands, each time with other random shifts. That changes the given tables of Seebeck coefficients and conductivities by 5% or less, with a coefficient's size taken as at least 86 μV/K and at most 500. Any that it changes by over 5%, or doesn't give, is null, as is an axis's coefficient wherever its conductivity is. So is any mass or power factor that rests on one, or itself changes by over 10%, or whose best doping isn't settled.", "If the real crystal has a gap, even HSE06 may leave it too narrow or closed, since the structure was relaxed without one, which can move the bonds that set it.", "The undoped values hang on the overlap, and the coefficient above all on the assumption that electrons and holes have the same relaxation time. At 600 and 900 K the two sets disagree even in its sign, so the bands alone don't settle it.", "The highest power factor is sought among the dopings of 10¹⁷ to 10²¹ per cm³ that give the coefficient the carriers' own sign, and leave the Fermi level within 0.5 eV of the overlap. At 900 K it is still rising at one of those limits. At 300, 600 and 900 K its coefficient is under 100 μV/K in size, so the carriers' own conduction of heat would leave a poor thermoelectric.", "The remaining notes are on the crystal's structure and ground state.", "The ground state's bands, in r²SCAN+rVV10, touch or overlap only slightly, and that functional can close a real gap.", "Spin–orbit coupling takes the ground state's density of states at the Fermi level from 0.01 to 0.06 per eV per atom."]}, "run_times": {"this_property": ["r²SCAN single point (15 atoms, 36 k-points): 7 s on 4 vCPUs (Intel Xeon).", "r²SCAN single point (15 atoms, 288 k-points): 5 s on 16 vCPUs (AMD EPYC).", "r²SCAN single point with band energies, 2 runs (15 atoms, 144 k-points): 9 s (bands at 35 k-points) and 11 s (bands at 104 k-points) on 16 vCPUs (AMD EPYC).", "r²SCAN+SOC single point with band energies, 3 runs (15 atoms, 200 k-points): from 24 s (bands at 19 k-points) to 66 s (bands at 118 k-points) on 16 vCPUs, summing to 2.2 min.", "r²SCAN+SOC single point with band energies, 4 runs (15 atoms, 200 k-points, bands at 210 k-points): 85 s to 5.4 min each on 16 vCPUs (Intel Xeon), summing to 16 min.", "BoltzTraP2, band interpolation and Boltzmann transport, 4 runs (15 atoms, 8 bands): from 10 s (516 irreducible k-points) to 70 s (1,020 irreducible k-points) on 4 vCPUs (AMD EPYC), summing to 3.3 min.", "Together these used 5.1 vCPU-hours."]}}